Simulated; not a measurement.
{"step": "Ni(tmeda)Cl2* + Si* → Ni(tmeda)Cl* + SiCl*", "covered_by": "Si*, 4 in the cell, or 2.6 a nm²", "abbreviations": {"tmeda": "tetramethylethylenediamine, C6H16N2"}, "face": "NiSi(111)", "about": "Part of a network of reactions for the thermal atomic layer deposition of NiSi on itself. The slab was cut from the crystal at rev-vdW-DF2's lattice (a = 5.156, b = 3.364, c = 5.600 Å), and is 8.2 Å thick, with its lowest 57% of atoms held and Ni and Si outermost. In rev-vdW-DF2 it had the lowest surface energy, by only 1 to 3%, of 39 endings of 9 low-index faces that aren't polar, each in its smallest cell, at chemical potentials midway between those of the film's equilibria with its two neighbouring solids. In rev-vdW-DF2's tests of this slab with Cl, CO and an adatom, a finer k-mesh than the energies' moved an energy of adsorption by up to 0.01 eV (0.8%), a wider cell (where the site was the same) by 0.009 eV (0.7%), and more held layers by 0.03 eV (2.3%), where the percentages are of those energies' mean size.", "method": "Plane-wave PAW DFT in our DFT code. rev-vdW-DF2 made the structures and vibrations, from starts that learned potentials proposed, and r²SCAN+rVV10, optB88-vdW and RPBE are single points on those structures. optB88-vdW is close kin to rev-vdW-DF2, so their agreement shows little. RPBE has no dispersion, so it binds large fragments too weakly, to the slab and to each other. A star marks what is adsorbed. Energies are electronic, with no zero-point energy unless they say so. PET-MAD ran with D3 dispersion. The slab is Ni56Si64, with its lowest 68 atoms held, in a cell of 1.54 nm² by 27.5 Å, with a dipole correction. Its k-mesh is 2×2 shifted for structures and 3×3 shifted for energies, which are extrapolated from a Gaussian smearing of 0.2 eV. Each energy had a search for lower electronic states. rev-vdW-DF2's also tested for a magnet, and the other methods have spin only where it found one. In a bond or a structure the slab's atoms are marked (s) and the layer's (l), and z is from the slab's highest atom under the layer alone. Atoms count as bonded within 1.22 times the sum of their covalent radii plus 0.1 Å, and hollows of different stacking aren't told apart. Wavenumbers are with the slab held still, so by the reduced mass the stretch of a bond to one of its atoms is too low, by up to about half where that atom is much the lighter. The layer is held still too, so the stretch of a heavy atom's bond to one of its light atoms can be several times too low. The layer serves as the surface. Its atoms stay near their places in the lowest arrangement found in which all touch the slab, and none of the slab's moves by over about 1.8 Å. Each energy is taken against that layer alone. Whatever the equation names is added to the whole layer. Whether such a layer would form, or last at a process's temperature, isn't tested here. Each reactant and product is at its lowest found, in a cell of its own with the whole layer.", "the_layer_alone_in_rev-vdW-DF2": {"copies_by_their_bonds": {"Si to 2 Ni and 3 Si": 4}}, "search": "The learned potential PET-MAD began 36 scans and 80 guesses with the bonds half made, and refined the lowest. DFT tried 2 of its lowest paths, and a lower one may exist. Moves between sites are taken to be faster than the step.", "known_errors": ["Against 15 barriers of small molecules on Ru, Rh, Ir and NiAl, derived from measurements (three are those of functionals that match molecular beams, one of them RPBE), the mean absolute error was 0.41 eV (46% of the mean size) in rev-vdW-DF2, 0.50 (55%) in r²SCAN+rVV10, 0.35 (39%) in optB88-vdW and 0.16 (18%) in RPBE. On average rev-vdW-DF2 put the 7 from the gas 0.56 eV (77%) too low, the 5 splittings on the surface 0.29 eV (31%) too low and the 3 recombinations 0.28 eV (22%) too high. In rev-vdW-DF2, 29 differences between them of over 0.2 eV (0.87 on average) were 58% off, and 86% had the right sign. So rev-vdW-DF2 missed our pass mark (0.2 eV and 25%, with differences under 50% off and 85% right in sign). RPBE met it. Trends between faces are barely tested. No measured case had a halogen, a precursor or a large ligand, or was on Mo or a silicide.", "In all 26 whole reactions that were checked against tabulated enthalpies (of metal halides, carbonyls and RuO₄), all four methods put the way from the gaseous precursor to the film too far uphill, by a mean 1.6 to 1.9 eV a molecule (47% to 57% of the mean size). Their spread doesn't show this error, and how it's shared among the steps is unknown.", "That check is of clean faces. Among spectators only two values were checked, water's binding among O on Ru and CO's barrier to burning among O on Rh (with 0.44 of a layer, against the measured 0.5), and the mean absolute error was 0.18 eV (20% of the mean size) in rev-vdW-DF2, 0.33 (37%) in r²SCAN+rVV10, 0.18 (21%) in optB88-vdW and 0.27 (30%) in RPBE. These are too few for a pass.", "A lower arrangement may exist. A fragment that is no step's reactant has seldom had such a start.", "Of 161 random states and tops on covered faces, a search twice as long from another seed found one lower by over 0.1 eV for 29 (18%), by 1.12 eV at most, and only a higher one for 25. It found one for 1 of the 2 that had none.", "In 14 random cases with no spin in the narrower cells, VASP's r²SCAN+rVV10 gave the saddles' heights over their two ends within 0.008 eV of this program's on average (1.0% of their mean size), and 0.04 eV at worst."], "outcome": "The top is a saddle that was converged on DFT's forces, with a negative curvature along its mode. DFT relaxations from its two sides gave the structures before and after it. Those could stop at 0.05 eV/Å, so either may be a shelf and no true minimum.", "top_above_the_reactants_eV": {"covered": {"rev-vdW-DF2": 0.49, "r²SCAN+rVV10": 0.81, "optB88-vdW": 0.48, "RPBE": 0.59, "range": "0.33 eV, 56% of their mean size (0.33 eV without RPBE)"}}, "rates": {"about": "By transition-state theory, at kT/h over the highest in free energy of the top and the two sides, with no tunnelling, diffusion or count of equivalent paths. Where two fragments meet, a constant is per site, and is to be multiplied by both coverages. The adsorbate's atoms vibrate harmonically on a rigid slab, with imaginary modes and those under 50 cm⁻¹ raised to that, which understates the entropy of what is loosely bound. They leave out the layer's own vibrations and the entropy of its arrangements. The products apart have no energy here, so no rise to them is counted.", "°C": [200, 300, 400], "forward": {"rev-vdW-DF2_zero_point_change_to_the_top_eV": -0.01, "rev-vdW-DF2_prefactor_over_the_top_at_300_°C_per_s": "4.9e+12", "log10_rate_constant_per_s": {"rev-vdW-DF2": [7.5, 8.5, 9.1], "r²SCAN+rVV10": [4.2, 5.7, 6.7], "optB88-vdW": [7.7, 8.6, 9.2], "RPBE": [6.5, 7.6, 8.4], "range": [3.5, 2.9, 2.5], "range_without_RPBE": [3.5, 2.9, 2.5]}}}, "in_rev-vdW-DF2": {"apart": {"Ni(tmeda)Cl2*": "Ni to 1 Si; Cl to 1 Si; Cl to 1 Ni", "Si*": "Si to 1 Ni and 4 Si"}, "along_the_path": {"before": {"eV_against_the_top_on_the_structures_mesh": -0.51, "parting_Ni1–Cl27_Å": 2.26, "forming_Cl27–Si28_Å": 4.51, "bonded": "Ni to 1 Si; Cl to 1 Si; Cl to 1 Ni; Si to 1 Ni and 4 Si"}, "top": {"eV_against_the_top_on_the_structures_mesh": 0.0, "parting_Ni1–Cl27_Å": 4.28, "forming_Cl27–Si28_Å": 2.77, "bonded": "Ni to 2 Si; Cl to 1 Si (×2); Si to 1 Ni and 4 Si"}, "after": {"eV_against_the_top_on_the_structures_mesh": -1.5, "parting_Ni1–Cl27_Å": 5.69, "forming_Cl27–Si28_Å": 2.12, "bonded": "Ni to 1 Ni and 3 Si; Cl to 1 Si; Si to 1 Ni and 4 Si"}}, "at_the_top": {"bonds_to_the_slab_Å": {"Ni1–Si(l)": [2.16], "Ni1–Si(s)": [2.35], "Cl26–Si(s)": [2.25], "Cl27–Si(s)": [2.67], "Si28–Si(s)": [2.51, 2.52, 2.53], "Si28–Ni(s)": [2.55], "Si28–Si(l)": [2.6]}, "own_bonds_Å": {"Ni1–N6": 2.16, "C2–N6": 1.48, "N6–C7": 1.48, "N6–C11": 1.49, "C11–C14": 1.51, "Ni1–N17": 2.13, "C14–N17": 1.48, "N17–C18": 1.48, "N17–C22": 1.48, "Ni1–Cl26": 2.51}, "bader_charge_e": -0.73, "bader_charges_e": {"Ni1": 0.16, "C2": 0.28, "N6": -0.94, "C7": 0.3, "C11": 0.3, "C14": 0.31, "N17": -0.93, "C18": 0.3, "C22": 0.28, "Cl26": -0.69, "Cl27": -0.64, "Si28": 0.25}, "work_function_eV": {"the_layer_alone": 4.86, "with_it": 3.91}, "wavenumbers_cm-1": "86i 44 53 62 70 78 99 102 112 119 126 144 167 188 194 204 207 218 229 236 249 263 273 293 304 322 373 403 441 442 457 479 583 763 789 923 941 986 994 1007 1032 1052 1083 1085 1109 1146 1169 1194 1223 1229 1267 1272 1336 1372 1389 1394 1413 1420 1425 1430 1430 1435 1443 1444 1449 1452 1454 1459 2878 2884 2888 2894 2898 2901 2978 2983 2996 2999 3000 3004 3041 3044 3045 3057", "structure_Å": "Ni1 0.00 0.00 2.06; C2 0.02 2.94 3.05; H3 -1.06 2.91 2.83; H4 0.57 3.27 2.16; H5 0.21 3.67 3.87; N6 0.48 1.59 3.44; C7 1.93 1.69 3.71; H8 2.33 0.74 4.09; H9 2.46 1.93 2.78; H10 2.13 2.49 4.45; C11 -0.25 1.20 4.67; H12 0.15 1.75 5.55; H13 -1.30 1.50 4.55; C14 -0.16 -0.29 4.90; H15 0.89 -0.61 5.00; H16 -0.67 -0.56 5.85; N17 -0.75 -1.03 3.77; C18 -0.35 -2.45 3.86; H19 -0.72 -2.89 4.81; H20 -0.79 -3.02 3.02; H21 0.74 -2.54 3.81; C22 -2.23 -0.96 3.80; H23 -2.61 -1.36 4.76; H24 -2.58 0.07 3.66; H25 -2.64 -1.57 2.98; Cl26 2.28 -1.06 2.09; Cl27 -3.72 2.08 2.46; Si28 -5.65 3.54 1.12; Si(s) 0.29 0.57 -0.20; Si(l) -0.90 -1.33 0.60; Si(s) 2.64 -1.15 -0.13; Si(s) -4.28 1.85 -0.14; Si(s) -7.08 3.62 -0.97; Ni(s) -5.92 5.53 -0.46; Si(s) -3.90 4.46 -0.46; Si(l) -7.67 1.98 0.65"}}, "notes": ["The equation's Si* is a further atom on the whole layer, which is often bound more weakly than the layer's own, and its coverage isn't the layer's. Handing the same piece to the layer's own atoms is another step, the plain splitting.", "Some of the clean face's values are from a cell of another width.", "The clean face's top is no saddle.", "Past the top further bonds part, to give Ni(tmeda)* + SiCl* + Cl*, so the path doesn't end at the equation's products.", "The two faces' tops are bound in unlike ways, so their difference includes a change of path."], "doubts": ["Some of these results are doubtful; see the notes after them."], "notes_on_the_results": {"doubts": ["In rev-vdW-DF2 1 of 4 starts of Ni(tmeda)Cl2* didn't stay as they were. The lowest of those became Ni(tmeda)* + 2 Cl*, 0.85 eV below the given state, which may be short-lived.", "On PET-MAD 17 of 112 starts of Ni(tmeda)Cl2* on the clean face broke up, so it may split as it lands. Its state is only the lowest that stayed whole.", "The clean face's top moves an atom of the slab by 0.81 Å, so it doesn't simply lie on the face as that was cut."]}, "run_times": ["a search for a fragment's layers with the learned potential PET-MAD (148 atoms): 4,664 s on 16 vCPUs (AMD EPYC).", "anneals by molecular dynamics, and relaxations with a learned potential, and not DFT (124 atoms): 151 s on one shared H100.", "relaxations with a learned potential, and not DFT (124 atoms): 2 s on one shared H100.", "rev-vdW-DF2 relaxation of a slab in our DFT code, 3 runs (124 atoms): 99 to 141 s each on 16 vCPUs (AMD EPYC).", "rev-vdW-DF2 single point on a slab in our DFT code, with a search for lower electronic states, 3 runs (124 atoms): 51 to 592 s each on 16 vCPUs (AMD EPYC).", "a search for a fragment's poses with the learned potential PET-MAD (151 atoms): 4,118 s on 16 vCPUs (Intel Xeon).", "a search for a step's saddles with the learned potential PET-MAD (152 atoms): 6,124 s on 16 vCPUs (AMD EPYC).", "rev-vdW-DF2 search for a saddle and its ends in our DFT code, with the learned potential PET-MAD choosing the steps (152 atoms): 12,121 s on 16 vCPUs (AMD EPYC).", "r²SCAN+rVV10 single point on a slab in our DFT code, with a search for lower electronic states, 2 runs (124 to 152 atoms): 375 to 556 s each on 16 vCPUs (AMD EPYC, Intel Xeon).", "optB88-vdW single point on a slab in our DFT code, with a search for lower electronic states, 2 runs (124 to 152 atoms): 151 to 193 s each on 16 vCPUs (AMD EPYC, Intel Xeon).", "RPBE single point on a slab in our DFT code, with a search for lower electronic states, 2 runs (124 to 152 atoms): 109 to 285 s each on 16 vCPUs (AMD EPYC, Intel Xeon).", "rev-vdW-DF2 single point on a slab in our DFT code, with a search for lower electronic states (152 atoms): 464 s on 32 vCPUs (AMD EPYC).", "rev-vdW-DF2 force constants of an adsorbate by finite differences in our DFT code, 4 runs (152 atoms): 1,828 to 3,514 s each on 16 vCPUs (AMD EPYC, Intel Xeon).", "a run of our DFT code that needed more memory (152 atoms): 1,262 s on 16 vCPUs (AMD EPYC).", "rev-vdW-DF2 force constants of an adsorbate by finite differences in our DFT code (152 atoms): 957 s on 32 vCPUs (AMD EPYC)."]}